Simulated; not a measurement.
{"formula": "Pr2Ir3Ge5", "space_group": "Ibam", "property": "optical response and colour of a metal", "method": {"name": "r²SCAN", "program": "our DFT code", "known_error": "In our tests on 21 metals, its reflectance near 633 nm missed the measured one by 4 percentage points in the median, but by 19 to 28 in copper, TiN and AuAl₂, and in an earlier test by 38 in VN."}, "notes": ["The spectrum is that of independent particles, without local fields or spin–orbit coupling. The free electrons' damping isn't calculated, but taken as 0.1 eV. The transitions between bands are smeared by 0.1 eV, and their lifetimes, which would smooth peaks and dips, are left out.", "A reflectance is a flat surface's at normal incidence, and the colour is that of its mirror reflection in daylight. They and ε are means over polarisations. The film is free-standing and has that mean ε, and the sunlight is AM1.5G. The sphere is far smaller than the wavelength, and a value for a range is a mean over photon energy.", "The 4f electrons of Pr are held in the core, so every transition from or to them is missing.", "The lowest plasmon is taken as the first energy at which ε₁ rises through zero with an ε₂ under 2, or under 5 if that zero is sharp. The strongest peak of energy loss can lie far higher. Over 8 eV ε₁ often grazes zero, so the plasmon can be many eV wide, and another zero could have counted. Its energy hasn't been tested against measurement.", "The remaining notes are on the crystal's structure and ground state.", "Pr is calculated as trivalent, with its 4f electrons held in the core, so their moment and levels are left out. Its PAW file is pslibrary's, regenerated with an added f projector that was set by agreement with VASP.", "The ground state's values with spin–orbit coupling are our DFT code's without it, plus the changes that VASP finds in r²SCAN, since our DFT code can't add it with our PAW files that hold 4f electrons in the core."], "values": {"unscreened_plasma_energy_of_free_electrons_eV": 2.53, "least_unscreened_plasma_energy_over_polarisations_eV": 2.41, "polarisation_of_plasmon_and_onset": "none, as they are those of the mean ε", "lowest_plasmon_eV": 16.97, "interband_onset_eV": null, "reflectance_percent": {"450 nm": 43, "550 nm": 42, "633 nm": 44, "650 nm": 44}, "permittivity_at_633_nm": {"ε1": 6.0, "ε2": 15}, "interband_ε2": {"0.5 eV": 62, "0.75 eV": 31, "1 eV": 21, "1.25 eV": 22, "1.5 eV": 19, "2 eV": 15, "3 eV": 14, "5 eV": 11}, "colour_CIELAB": {"L*": 71, "a*": 1, "b*": 0, "C*": 1}, "sunlight_absorbed_by_an_opaque_piece_percent": 51, "daylight_through_a_10_nm_film_percent": 30, "width_of_hyperbolic_range_eV": 0.0, "absorption_of_a_small_sphere_in_water_um2_per_um3": {"400 to 700 nm": 12, "700 to 1350 nm": 6.5}, "mean_interband_ε2_from_800_to_2500_nm": 28}, "structure": {"cell": {"a": 10.222, "b": 11.949, "c": 6.114}, "sites": [["Pr", "8j", 0.2296, 0.3682, 0], ["Ir", "4a", 0, 0, 0.25], ["Ir", "8j", 0.1102, 0.6405, 0], ["Ge", "4b", 0.5, 0, 0.25], ["Ge", "8g", 0, 0.2267, 0.25], ["Ge", "8j", 0.158, 0.1011, 0]], "relaxed_in": "r²SCAN", "starting_structure": "a calculated one from the Materials Project"}, "ground_state": {"method": "r²SCAN", "program": "our DFT code", "energy_above_hull_meV_per_atom": 0, "magnetic_order_without_4f_moments": "none"}, "notes_on_the_results": {"notes": ["The free electrons' plasma energy is 2.53 eV (2.5 along a, 2.4 along b and 2.6 along c). The mean ε₁ first rises through zero at 0.98 eV, but with an ε₂ of 22 that is too damped to count as a plasmon. The lowest zero that is sharp, or has little loss, is the plasmon at 16.97 eV.", "The mean ε₂ of the transitions between bands is already over 1 at 0.3 eV, the lowest energy that is looked at, so no onset is given. A clear window, in which it stays under 1 just above the plasmon, is looked for only where the plasmon lies under 5 eV.", "The absorption of a small sphere of it in water has no strong, clear peak between 0.5 and 5 eV, but rises to 46 μm² per μm³ by 5 eV. The sphere's plasmon needs ε₁ near −3.5 and a small ε₂.", "From 4.68 eV to 5.34 eV, ε₁ is negative for one polarisation and positive for another, and that is the widest of several such stretches. But to count as hyperbolic it has to be larger in size than ε₂ in both, and no such range is 0.05 eV wide. Within that stretch it comes nearest at 4.80 eV, where ε is −0.67 + 12i along a, −0.50 + 13i along b and 0.64 + 11i along c."]}, "run_times": {"this_property": ["Our DFT code, r²SCAN single point with independent-particle optics (20 atoms, 192 k-points, 96-point k-mesh for the optics, 304 bands, k·p interpolation between the k-points): 94 s on 16 vCPUs (AMD EPYC)."]}}